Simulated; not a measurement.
{"material": "amorphous SiO₂/largely crystalline HfO₂ with an oxide layer of 50% Ba and 50% Sc", "family": "dipole layers between amorphous silica and largely crystalline hafnia", "design": {"dopant": "Sc", "codopant": "Ba", "share": 50}, "added_cations_1e14_per_cm2": {"Ba": 3.63, "Sc": 3.63}, "method": "Learned potentials made this structure. NEP89 quenched the two films, and PET-MAD relaxed them, and then, with every mass set to 25 u, melted the middle of the stack at 5000 K, held it at 3200 K for 4.5 ps, cooled it to 1400 K in 9 ps and then to 100 K, and relaxed it. r²SCAN at 500 eV (PAW, Γ point, dipole correction) then relaxed it for up to 12 steps, towards 0.12 eV/Å. Atoms tagged 0 stayed where the potentials put them, and those tagged 2 moved as one body. The undoped stacks' and crystalline oxides' values were calculated beforehand in the DFT code, with the same PAW files. A threshold shift is the vacuum step of a blank, which is the same stack with a layer of HfO₂, less this stack's.", "check_against_measurements": "This method missed its check: for six elements, differences between mean shifts were 0.32 V off, where 0.25 was allowed and predicting no change gives 0.44. That supports a large change's direction, and not its size. The other quantities are unchecked. No measured shift was compared for Ba. Measured with Sc alone, in other stacks: −0.05 V for a whole film of its oxide, with fixed charge taken out (Adachi et al., ECS Transactions 11(4), 157, 2007).", "limits": "There is no silicon channel, gate metal or fixed charge, and the layer was put at the interface by hand. The potentials have no explicit long-range electrostatics. PET-MAD's energies favour large dipoles more than r²SCAN's do, so it probably exaggerates differences between layers. The slab's free faces can set its gap. The melt's height is fixed by an assumed volume for each oxide, which the added thickness mostly repeats.", "note": "This is one small glass. Its step scatters from glass to glass by 0.6 to 1.2 V, depending on the layer, so only the mean of many is a prediction. A state's shares are as the DFT code divides it among the atoms, and another division would give other shares.", "zero_of_the_shifts": "The blank only adds HfO₂ to HfO₂, which should shift nothing, yet its vacuum step lies 0.26 ± 0.05 V from that of the stack with no layer, for an unknown cause. So the zero of these shifts is unsure by about that much, and those from the blank were mostly more negative than the measured ones.", "threshold_shift_of_all_cells_V": {"mean": -0.88, "standard_error": 0.081, "cells": 128, "mean_from_the_stack_with_no_layer": -0.615}, "r2SCAN": {"vacuum_step_hafnia_less_silica_eV": -1.269, "slab_gap_eV": 3.39, "highest_filled_state_shares": {"O": 0.94, "Si": 0.0, "Hf": 0.05, "Ba": 0.0, "Sc": 0.01}, "lowest_empty_state_shares": {"O": 0.41, "Si": 0.0, "Hf": 0.52, "Ba": 0.07, "Sc": 0.0}, "threshold_shift_V": 0.253, "largest_force_left_eV_per_angstrom": 0.114, "dopants": {"Ba": {"effective_coordination_number": 5.49, "oxygen_bond_angstrom": 2.672, "share_of_its_oxygens_on_Si": 0.55, "share_of_its_oxygens_on_Hf": 0.5}, "Sc": {"effective_coordination_number": 5.12, "oxygen_bond_angstrom": 2.08, "share_of_its_oxygens_on_Si": 0.28, "share_of_its_oxygens_on_Hf": 0.72}}, "Si_O_Si_bridges": 44, "oxygens_on_one_Si": 9, "O_O_bonds": 0}, "structure_from_the_learned_potentials": {"cell_angstrom": [10.5, 10.5, 29.0], "elements": "O Si O O O Si Si Si Si O O Si O O O O Si O O O O O O Si O Si O O O O O Si O O O O Si O O Si O O Si O Si Si O O O Si Si Si Si O Si Si O Si O O O Si Si O O O O O O O O O O Hf O O O Hf Hf Hf O O O Hf O O O O Hf Hf Hf Hf O Hf Hf O O O O O Hf Hf O O O Hf Hf Hf O O O O O O O Hf O O O O O O O Hf O O Hf Hf Hf O O Hf O O O O Hf O O O O O O Hf O Ba Sc Sc O O O O Ba Sc O O O Ba Ba O O Sc", "tags": "100111011111110000011000110101110111101010111000010100011101000001110001222211122121211111112122112221212221222211121112211212122111221122112212111111111111111111", "positions_angstrom": [[4.128, 10.0, 11.734], [4.524, 10.298, 5.757], [1.972, 4.996, 6.303], [3.064, 10.478, 9.551], [1.866, 5.108, 14.402], [4.198, 2.618, 11.987], [3.104, 3.962, 6.874], [9.885, 6.051, 11.559], [5.433, 9.224, 11.244], [0.806, 8.443, 10.251], [8.722, 5.825, 12.647], [0.688, 8.472, 11.883], [2.92, 1.587, 11.82], [9.296, 1.264, 12.12], [4.598, 0.019, 7.395], [3.506, 0.895, 5.094], [0.924, 6.164, 6.769], [7.426, 4.479, 6.151], [9.435, 8.549, 8.467], [10.29, 4.596, 10.906], [6.652, 10.018, 12.039], [1.912, 10.171, 6.699], [0.801, 6.593, 8.338], [9.848, 1.529, 6.102], [2.27, 7.794, 14.494], [7.541, 4.66, 12.488], [3.828, 8.836, 5.533], [0.934, 0.712, 10.707], [4.62, 3.964, 6.206], [0.646, 6.834, 12.216], [4.796, 5.815, 10.182], [10.386, 7.572, 9.255], [3.237, 8.404, 8.052], [5.59, 1.896, 12.39], [6.033, 5.255, 12.481], [3.548, 6.276, 12.549], [2.561, 0.111, 11.097], [7.57, 10.186, 7.351], [7.813, 3.742, 13.759], [2.565, 8.672, 6.578], [9.866, 9.015, 12.619], [9.697, 3.078, 6.508], [9.858, 1.044, 10.616], [5.603, 7.712, 11.751], [4.959, 6.242, 11.752], [2.15, 1.126, 5.977], [9.974, 0.565, 7.415], [9.91, 5.659, 6.385], [6.497, 2.114, 6.738], [4.681, 4.447, 9.323], [7.138, 0.727, 6.167], [6.099, 0.575, 13.151], [8.919, 4.444, 6.856], [8.658, 4.427, 8.475], [4.135, 9.626, 8.68], [9.063, 3.895, 9.964], [5.412, 9.22, 9.606], [2.873, 6.382, 14.059], [6.092, 4.233, 8.353], [1.907, 9.482, 12.21], [2.488, 2.455, 6.873], [8.942, 10.105, 8.233], [6.124, 3.7, 6.809], [1.508, 7.546, 6.095], [8.492, 1.073, 5.322], [7.794, 4.022, 10.982], [8.864, 0.074, 9.776], [9.341, 6.796, 10.237], [3.309, 4.565, 8.339], [6.03, 0.002, 5.221], [0.724, 1.404, 5.245], [4.424, 3.328, 10.519], [3.647, 2.74, 22.088], [5.397, 3.857, 22.369], [0.15, 5.267, 21.887], [5.39, 5.228, 23.838], [5.424, 6.822, 20.137], [7.376, 0.139, 19.722], [7.261, 5.641, 19.78], [7.15, 1.274, 23.479], [7.147, 0.017, 21.897], [6.821, 1.932, 19.219], [1.896, 10.477, 23.851], [5.436, 3.053, 18.214], [7.144, 7.991, 22.08], [1.83, 9.332, 20.258], [1.928, 3.899, 20.246], [7.341, 0.997, 14.175], [0.12, 10.424, 19.907], [3.441, 0.048, 19.667], [0.181, 5.304, 19.78], [9.234, 0.016, 13.745], [3.635, 5.268, 21.887], [8.254, 7.811, 16.762], [8.9, 3.855, 22.372], [8.894, 5.23, 23.839], [1.546, 1.007, 18.942], [5.33, 4.142, 20.158], [8.902, 10.478, 23.849], [5.397, 10.478, 23.852], [5.394, 9.108, 22.379], [3.771, 5.541, 19.715], [3.644, 0.016, 21.895], [1.873, 6.363, 19.427], [0.149, 2.74, 22.09], [3.64, 6.519, 23.473], [1.897, 3.858, 22.376], [2.058, 2.907, 18.32], [0.149, 0.018, 21.891], [0.143, 7.992, 22.083], [5.401, 2.42, 23.898], [1.889, 7.671, 23.902], [8.879, 3.998, 20.271], [5.425, 9.681, 20.143], [5.704, 8.356, 16.353], [3.648, 1.271, 23.479], [7.09, 4.358, 18.232], [5.98, 1.492, 16.677], [4.09, 5.98, 15.117], [1.9, 2.42, 23.906], [5.395, 7.668, 23.901], [0.202, 3.946, 18.197], [3.702, 3.388, 13.315], [7.142, 6.521, 23.468], [3.939, 1.805, 18.916], [7.14, 5.266, 21.883], [5.431, 8.223, 18.556], [8.895, 9.108, 22.375], [0.149, 1.269, 23.479], [2.336, 2.746, 16.311], [9.092, 6.466, 19.714], [6.441, 10.189, 15.964], [7.151, 2.741, 22.085], [8.89, 7.67, 23.9], [7.108, 9.628, 17.999], [3.626, 4.214, 18.138], [1.893, 9.108, 22.376], [3.642, 7.991, 22.088], [3.744, 9.383, 18.13], [4.336, 6.614, 17.917], [1.894, 5.228, 23.849], [8.898, 2.421, 23.906], [8.289, 9.458, 15.446], [0.143, 6.522, 23.472], [8.59, 2.881, 16.475], [2.641, 10.271, 14.659], [3.52, 3.951, 15.269], [7.047, 2.82, 15.387], [5.167, 10.42, 14.315], [9.696, 2.443, 9.791], [7.6, 6.354, 15.654], [8.943, 9.333, 20.268], [2.077, 7.563, 17.162], [8.662, 2.954, 18.493], [0.298, 0.82, 14.406], [5.451, 3.969, 16.153], [9.222, 1.093, 19.118], [9.866, 4.95, 15.605], [0.915, 2.913, 12.876], [10.05, 7.192, 16.914], [7.026, 6.973, 18.159], [5.707, 6.099, 16.354]]}, "structure_after_r2SCAN": {"cell_angstrom": [10.5, 10.5, 29.0], "elements": "O Si O O O Si Si Si Si O O Si O O O O Si O O O O O O Si O Si O O O O O Si O O O O Si O O Si O O Si O Si Si O O O Si Si Si Si O Si Si O Si O O O Si Si O O O O O O O O O O Hf O O O Hf Hf Hf O O O Hf O O O O Hf Hf Hf Hf O Hf Hf O O O O O Hf Hf O O O Hf Hf Hf O O O O O O O Hf O O O O O O O Hf O O Hf Hf Hf O O Hf O O O O Hf O O O O O O Hf O Ba Sc Sc O O O O Ba Sc O O O Ba Ba O O Sc", "tags": "100111011111110000011000110101110111101010111000010100011101000001110001222211122121211111112122112221212221222211121112211212122111221122112212111111111111111111", "positions_angstrom": [[4.19, 9.968, 11.681], [4.524, 10.298, 5.757], [1.972, 4.996, 6.303], [3.095, 10.511, 9.532], [2.041, 5.13, 14.388], [4.289, 2.618, 11.925], [3.104, 3.962, 6.874], [9.927, 6.076, 11.519], [5.496, 9.201, 11.175], [0.872, 8.448, 10.207], [8.744, 5.867, 12.578], [0.757, 8.475, 11.835], [3.02, 1.569, 11.817], [9.375, 1.348, 12.056], [4.598, 0.019, 7.395], [3.506, 0.895, 5.094], [0.924, 6.164, 6.769], [7.426, 4.479, 6.151], [9.435, 8.549, 8.467], [10.331, 4.617, 10.874], [6.739, 10.027, 11.874], [1.912, 10.171, 6.699], [0.801, 6.593, 8.338], [9.848, 1.529, 6.102], [2.409, 7.814, 14.437], [7.594, 4.687, 12.402], [3.828, 8.836, 5.533], [1.008, 0.739, 10.698], [4.62, 3.964, 6.206], [0.694, 6.843, 12.184], [4.831, 5.832, 10.127], [10.41, 7.592, 9.241], [3.237, 8.404, 8.052], [5.696, 1.908, 12.282], [6.079, 5.253, 12.413], [3.585, 6.302, 12.441], [2.624, 0.11, 11.087], [7.57, 10.186, 7.351], [7.924, 3.759, 13.64], [2.565, 8.672, 6.578], [9.917, 9.031, 12.52], [9.697, 3.078, 6.508], [9.939, 1.081, 10.564], [5.694, 7.707, 11.717], [5.016, 6.253, 11.688], [2.15, 1.126, 5.977], [9.974, 0.565, 7.415], [9.91, 5.659, 6.385], [6.497, 2.114, 6.738], [4.694, 4.459, 9.291], [7.138, 0.727, 6.167], [6.221, 0.574, 13.0], [8.919, 4.444, 6.856], [8.658, 4.427, 8.475], [4.135, 9.626, 8.68], [9.12, 3.893, 9.936], [5.429, 9.176, 9.544], [3.013, 6.412, 13.988], [6.092, 4.233, 8.353], [1.968, 9.481, 12.178], [2.488, 2.455, 6.873], [8.942, 10.105, 8.233], [6.124, 3.7, 6.809], [1.508, 7.546, 6.095], [8.492, 1.073, 5.322], [7.837, 4.011, 10.925], [8.918, 0.102, 9.767], [9.367, 6.827, 10.219], [3.309, 4.565, 8.339], [6.03, 0.002, 5.221], [0.724, 1.404, 5.245], [4.456, 3.323, 10.461], [3.934, 2.692, 21.794], [5.684, 3.809, 22.075], [0.437, 5.219, 21.593], [5.677, 5.18, 23.544], [5.684, 6.77, 19.889], [7.655, 0.116, 19.463], [7.534, 5.595, 19.496], [7.437, 1.226, 23.184], [7.434, -0.031, 21.603], [7.095, 1.899, 18.952], [2.183, 10.43, 23.556], [5.682, 3.026, 17.975], [7.431, 7.943, 21.786], [2.127, 9.275, 19.956], [2.2, 3.843, 19.956], [7.466, 0.985, 14.019], [0.392, 10.331, 19.611], [3.718, 0.033, 19.394], [0.437, 5.241, 19.504], [9.382, 0.06, 13.635], [3.922, 5.22, 21.593], [8.458, 7.846, 16.532], [9.188, 3.808, 22.078], [9.181, 5.182, 23.545], [1.814, 0.918, 18.627], [5.587, 4.101, 19.858], [9.189, 10.43, 23.555], [5.684, 10.431, 23.558], [5.682, 9.061, 22.085], [4.012, 5.496, 19.425], [3.931, -0.032, 21.601], [2.124, 6.323, 19.209], [0.436, 2.693, 21.796], [3.928, 6.471, 23.179], [2.184, 3.81, 22.082], [2.296, 2.837, 18.054], [0.436, -0.03, 21.597], [0.43, 7.944, 21.788], [5.688, 2.373, 23.604], [2.176, 7.623, 23.608], [9.162, 3.958, 19.988], [5.693, 9.636, 19.89], [5.964, 8.308, 16.128], [3.935, 1.223, 23.184], [7.375, 4.318, 17.95], [6.15, 1.473, 16.501], [4.303, 6.008, 14.933], [2.187, 2.372, 23.612], [5.682, 7.62, 23.606], [0.461, 3.911, 17.909], [3.824, 3.412, 13.238], [7.429, 6.473, 23.174], [4.169, 1.82, 18.713], [7.427, 5.219, 21.589], [5.681, 8.179, 18.331], [9.182, 9.061, 22.081], [0.436, 1.222, 23.185], [2.567, 2.591, 16.064], [9.364, 6.417, 19.412], [6.607, 10.178, 15.769], [7.438, 2.694, 21.791], [9.178, 7.623, 23.605], [7.355, 9.594, 17.763], [3.836, 4.186, 17.801], [2.18, 9.061, 22.082], [3.93, 7.944, 21.794], [4.071, 9.437, 17.821], [4.537, 6.615, 17.687], [2.181, 5.181, 23.555], [9.185, 2.373, 23.611], [8.481, 9.511, 15.276], [0.43, 6.475, 23.178], [8.848, 2.786, 16.22], [2.805, 10.349, 14.61], [3.708, 3.974, 15.196], [7.238, 2.787, 15.214], [5.305, 10.403, 14.161], [9.792, 2.466, 9.717], [7.834, 6.384, 15.412], [9.218, 9.268, 19.969], [2.256, 7.663, 17.064], [8.933, 2.893, 18.219], [0.474, 0.824, 14.268], [5.689, 3.973, 15.938], [9.498, 1.067, 18.928], [10.027, 5.0, 15.408], [1.054, 2.937, 12.821], [10.264, 7.278, 16.676], [7.265, 6.939, 17.913], [5.948, 6.112, 16.097]]}, "run_times": ["melt and quench of 2 cells with the learned potential PET-MAD, 64 runs (162 atoms): 1,989 to 7,762 s each on 4 vCPUs (AMD EPYC, Intel Xeon).", "r²SCAN relaxation, 128 runs (162 atoms): 109 to 644 s each on 16 vCPUs (AMD EPYC, Intel Xeon).", "HSE06 single point, 4 runs (162 atoms): 524 to 730 s each on 16 vCPUs (AMD EPYC)."]}